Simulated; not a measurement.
{"formula": "Ru2MoGe", "space_group": "P4/mmm", "property": "Mössbauer parameters", "of": {"nucleus": "99Ru"}, "method": {"name": "r²SCAN", "program": "dft", "known_error": "In our tests its isomer shifts missed 11 measured ones by 0.06 mm/s on average, of a range of 1.9."}, "notes": ["The parameters are for atoms at rest. Velocities are for the γ ray of 89.4 keV. The coupling is eQVzz, for the excited level's tabulated quadrupole moment Q of +231 mb (Stone, IAEA, INDC(NDS)-0833, 2021).", "The isomer shift is against Ru metal, from the density at the nucleus by a straight line that is fitted to the measured shifts of 11 sites. Four of those are complex ions, which we calculated in salts of our own choice. We haven't compared this nucleus's calculated couplings with measured ones."], "structure": {"cell": {"a": 2.908, "c": 6.626}, "sites": [["Ru", "2g", 0, 0, 0.2732], ["Mo", "1c", 0.5, 0.5, 0], ["Ge", "1d", 0.5, 0.5, 0.5]], "relaxed_in": "r²SCAN", "starting_structure": "a calculated one from the Alexandria database"}, "values": {"sites": {"Ru": {"isomer_shift_mm_per_s": -0.28, "quadrupole_coupling_mm_per_s": 0.13, "Vzz_1e21_V_per_m2": 1.63, "asymmetry": 0, "Vzz_axis": "along c"}}}, "ground_state": {"method": "r²SCAN", "program": "dft", "energy_above_hull_meV_per_atom": 69, "magnetic_order": "none"}, "notes_on_the_results": {"notes": ["By Löwdin's projections, Ru's d orbitals hold 7.42 electrons, and dxy + dx²−y² − (dxz + dyz)/2 − dz² is +0.02, with z along the axis of Vzz. These counts move charge from anions to cations, so they compare only between sites with like neighbours, and to about 0.03 electron. A positive imbalance makes Vzz more positive, but uneven p orbitals, which aren't counted, often outweigh it."]}, "run_times": {"this_property": ["r²SCAN single point with electric field gradients (4 atoms, 17,496 k-points): 16 s on 16 vCPUs (Intel Xeon).", "r²SCAN single point with electric field gradients (4 atoms, 7,056 k-points): 15 s on 4 vCPUs (AMD EPYC).", "r²SCAN single point (4 atoms, 3,584 k-points): 12 s on 4 vCPUs (AMD EPYC).", "Together these used 6.1 vCPU-minutes."]}}